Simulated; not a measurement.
{"formula": "La2Ni3", "space_group": "Immm", "property": "plasma frequency and Fermi velocity", "method": {"name": "r²SCAN", "program": "The DFT code and BoltzTraP2 26.3.1", "known_error": "In our tests on 28 metals, its plasma frequencies missed the measured ones by 13% in the median and were mostly too high, most of all in the magnets Fe and FeSn, at 1.7 and 2.6 times the measured."}, "notes": ["BoltzTraP2 interpolated the bands from 6414 irreducible k-points. The sums over the Fermi surface are at 300 K, without spin–orbit coupling. The plasma frequency is Drude's, unscreened. All electrons are taken to have one mean free path λ, which isn't calculated. Correlations that make electrons heavier are left out.", "These are the figures of the magnetic order that is given, and can change much with that order."], "caution": "The crystal's structure or ground state is in some doubt; see the notes after the results.", "structure": {"cell": {"a": 4.47, "b": 5.016, "c": 8.466}, "sites": [["La", "4i", 0, 0, 0.3114], ["Ni", "2b", 0, 0.5, 0.5], ["Ni", "4g", 0, 0.2351, 0]], "relaxed_in": "r²SCAN", "starting_structure": "a calculated one from the Alexandria database"}, "values": {"plasma_frequency_eV": 2.81, "rms_fermi_velocity_1e5_m_per_s": 3.34, "resistivity_times_mean_free_path_1e-16_ohm_m2": 22.0, "lowest_plasma_frequency_eV": 2.27, "highest_plasma_frequency_eV": 3.16, "resistivity_times_mean_free_path_along_best_axis_1e-16_ohm_m2": 17.7, "resistivity_times_mean_free_path_along_worst_axis_1e-16_ohm_m2": 34.1}, "ground_state": {"method": "r²SCAN", "program": "dft", "energy_above_hull_meV_per_atom": 2, "magnetic_order": "antiferromagnetic"}, "notes_on_the_results": {"notes": ["The plasma frequency is 3.16 eV along b, 2.92 along a and 2.27 along c, with a root mean square of 2.81. On their own k-mesh, these sums have 0.52 states per eV and atom at the Fermi level.", "The resistivity times λ is 17.7 × 10⁻¹⁶ Ω m² along b, 19.8 along a and 34.1 along c, with a harmonic mean of 22.0.", "The remaining notes are on the crystal's structure and ground state.", "Only some starts reach its moments, and DFT often gives such a metal moments that the real one lacks, so this one's may not be real."]}, "run_times": {"this_property": ["r²SCAN single point with band energies, 26 runs (10 atoms, 512 k-points, spin-polarised): from 29 s (bands at 494 k-points) to 1.8 min (bands at 493 k-points) on 16 vCPUs, summing to 30 min.", "BoltzTraP2, band interpolation and Boltzmann transport, 4 runs (10 atoms, 14 bands): from 5 s (295 irreducible k-points) to 24 s (2,186 irreducible k-points) on 4 vCPUs (Intel Xeon), summing to 43 s.", "BoltzTraP2, band interpolation and Boltzmann transport (10 atoms, 14 bands, 6,414 irreducible k-points): 97 s on 32 vCPUs (AMD EPYC).", "Together these used 8.8 vCPU-hours."]}}